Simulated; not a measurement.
{"formula": "CrO(AsO4)", "space_group": "P2_1/c", "property": "effective masses", "method": {"name": "r²SCAN+U+rVV10 without spin–orbit coupling or phonons, as the bare bands' conductivity masses, averaged over each edge's carriers at 300 K", "program": "The DFT code and BoltzTraP2 26.3.1"}, "notes": ["A carrier's mass is the harmonic mean over directions.", "The distance to the next band is the least at one k-point, among the states within 0.1 eV of the edge.", "A density-of-states mass is that of one band with both spins which would hold as many carriers.", "The moments are held in their order, which a real crystal may have lost at 300 K. Another order, even of nearly the same energy, can halve or double a heavy mass.", "These masses can depend strongly on the U, and with the same U two codes differed by a quarter in one of our tests. Real carriers in such a crystal may hop as small polarons, which are left out.", "Coordinates of k are in the reciprocal axes of the conventional cell.", "The remaining notes are on the crystal's structure and ground state.", "In our tests on oxides, the gap in r²SCAN with a U missed measured ones by 0.5 eV on average, and was about as often too wide as too narrow.", "r²SCAN+U+rVV10 can choose the wrong magnetic order, or give one to a crystal that really has none."], "caution": "Some of these results are doubtful; see the notes after them.", "values": {"electron_mass_mₑ": 6.7, "electron_masses_by_direction_mₑ": {"at 18° from c": 3.9, "at 18° from the normal to the bc plane": 7.3, "along b": 20}, "electron_density_of_states_mass_mₑ": 6.7, "effective_density_of_conduction_states_at_300_K_per_cm3": 4.4e+20, "conduction_bottom_at": "near k = (0.5, 0.29, 0)", "distance_to_the_next_conduction_band_of_its_spin_eV": 0.0, "distance_to_the_conduction_bottom_of_the_other_spin_eV": 0.78, "hole_mass_mₑ": 6.3, "hole_masses_by_direction_mₑ": {"at 2° from the normal to the ab plane": 5.4, "along b": 5.6, "at 2° from a": 9.1}, "hole_density_of_states_mass_mₑ": 6.2, "effective_density_of_valence_states_at_300_K_per_cm3": 3.9e+20, "valence_top_at": "near k = (0.17, 0, 0.19)", "distance_to_the_next_valence_band_of_its_spin_eV": 0.0, "distance_to_the_valence_top_of_the_other_spin_eV": 0.55}, "structure": {"cell": {"a": 6.236, "b": 7.985, "c": 8.81, "beta": 134.7}, "sites": [["Cr", "4e", 0.1161, 0.1703, 0.1595], ["As", "4e", 0.3853, 0.748, 0.8426], ["O", "4e", 0.0945, 0.1385, 0.6342], ["O", "4e", 0.1151, 0.6128, 0.6407], ["O", "4e", 0.242, 0.6261, 0.4066], ["O", "4e", 0.3212, 0.1355, 0.4426], ["O", "4e", 0.4847, 0.1333, 0.2363]], "relaxed_in": "r²SCAN+U+rVV10 (U = 1 eV on Cr)", "starting_structure": "a guess, made by putting other elements into another crystal's structure, and relaxing or resizing it with learned potentials"}, "ground_state": {"method": "r²SCAN+U+rVV10", "program": "dft", "energy_above_hull_meV_per_atom": 55, "magnetic_order": "ferromagnetic"}, "notes_on_the_results": {"notes": ["The gap of these bands, 1.51 eV, is well under HSE06's, 3.06, but HSE06 can overstate the gaps of such compounds, so either may be the nearer.", "The remaining notes are on the crystal's structure and ground state.", "The crystal's strongest bonds, judged by their lengths, formed layers before its relaxation, and now form a three-dimensional network."], "on_the_method": {"known_error": "We have no test on magnets or on bands as narrow as its electrons' and holes', whose masses depend strongly on the functional and the U, and whose real carriers often hop as small polarons."}}, "run_times": {"this_property": ["r²SCAN+U+rVV10 single point with band energies, 6 runs (28 atoms, 120 k-points, spin-polarised): from 23 s (bands at 1 k-point) to 79 s (bands at 320 k-points) on 16 vCPUs (AMD EPYC), summing to 5.5 min.", "BoltzTraP2, band interpolation and Boltzmann transport (28 atoms, 12 bands, 467 irreducible k-points): 6 s on 4 vCPUs (AMD EPYC).", "Together these used 89 vCPU-minutes."]}}